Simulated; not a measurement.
{"formula": "C5H6ClN3", "space_group": "P2_1/c", "property": "electric field gradients and quadrupole couplings", "method": {"name": "r²SCAN+rVV10", "program": "dft", "known_error": "In our tests on 74 crystals, 83 quadrupole couplings of various elements lay typically 10% from the measured ones, and within 25% four times in five, though small ones can be far off."}, "notes": ["The gradients are for atoms at rest. Vzz is the tensor's principal value of largest size. A coupling is the size of eQVzz/h, for the isotope's tabulated quadrupole moment Q (Stone, IAEA, INDC(NDS)-0833, 2021). A site's number counts its element's sites in the structure's order.", "Our tests had no ²H, and no ¹⁴N in a molecule. Where water or a CH₃, NH₃ or NH₄ group turns, a measured coupling is an average, and can be far smaller.", "The remaining notes are on the crystal's structure and ground state.", "In a crystal of molecules, the gap in r²SCAN+rVV10 was typically 35 to 45% narrower than by G₀W₀ in our tests."], "caution": "Some of these results are doubtful; see the notes after them.", "values": {"sites": {"C1": {"Vzz_1e21_V_per_m2": 3.19, "asymmetry": 0.17}, "C2": {"Vzz_1e21_V_per_m2": 1.83, "asymmetry": 0.31}, "C3": {"Vzz_1e21_V_per_m2": 3.53, "asymmetry": 0.55}, "C4": {"Vzz_1e21_V_per_m2": 3.01, "asymmetry": 0.74}, "C5": {"Vzz_1e21_V_per_m2": 2.01, "asymmetry": 0.52}, "H1": {"Vzz_1e21_V_per_m2": 2.84, "asymmetry": 0.05, "isotope": "2H", "quadrupole_coupling_size_MHz": 0.196, "highest_NQR_line_MHz": 0.15}, "H2": {"Vzz_1e21_V_per_m2": 2.93, "asymmetry": 0.08, "isotope": "2H", "quadrupole_coupling_size_MHz": 0.202, "highest_NQR_line_MHz": 0.156}, "H3": {"Vzz_1e21_V_per_m2": 2.77, "asymmetry": 0.08, "isotope": "2H", "quadrupole_coupling_size_MHz": 0.192, "highest_NQR_line_MHz": 0.148}, "H4": {"Vzz_1e21_V_per_m2": 3.08, "asymmetry": 0.23, "isotope": "2H", "quadrupole_coupling_size_MHz": 0.213, "highest_NQR_line_MHz": 0.172}, "H5": {"Vzz_1e21_V_per_m2": 3.19, "asymmetry": 0.17, "isotope": "2H", "quadrupole_coupling_size_MHz": 0.22, "highest_NQR_line_MHz": 0.175}, "H6": {"Vzz_1e21_V_per_m2": 3.39, "asymmetry": 0.16, "isotope": "2H", "quadrupole_coupling_size_MHz": 0.234, "highest_NQR_line_MHz": 0.185}, "N1": {"Vzz_1e21_V_per_m2": -8.17, "asymmetry": 0.12, "isotope": "14N", "quadrupole_coupling_size_MHz": 4.04, "highest_NQR_line_MHz": 3.15}, "N2": {"Vzz_1e21_V_per_m2": -10.7, "asymmetry": 0.62, "isotope": "14N", "quadrupole_coupling_size_MHz": 5.31, "highest_NQR_line_MHz": 4.8}, "N3": {"Vzz_1e21_V_per_m2": -11.3, "asymmetry": 0.82, "isotope": "14N", "quadrupole_coupling_size_MHz": 5.6, "highest_NQR_line_MHz": 5.35}, "Cl": {"Vzz_1e21_V_per_m2": 34.4, "asymmetry": 0.09, "Vzz_axis": "towards a neighbouring C", "isotope": "35Cl", "quadrupole_coupling_size_MHz": 67.9, "highest_NQR_line_MHz": 34.0}}}, "structure": {"cell": {"a": 11.508, "b": 3.751, "c": 13.732, "beta": 104.25}, "sites": [["C", "4e", 0.11, 0.0986, 0.1152], ["C", "4e", 0.1296, 0.561, 0.7097], ["C", "4e", 0.2039, 0.1193, 0.0701], ["C", "4e", 0.2429, 0.6917, 0.7525], ["C", "4e", 0.3179, 0.5161, 0.6192], ["H", "4e", 0.0231, 0.206, 0.0776], ["H", "4e", 0.0581, 0.5852, 0.7477], ["H", "4e", 0.262, 0.676, 0.325], ["H", "4e", 0.4006, 0.0824, 0.0034], ["H", "4e", 0.4417, 0.0506, 0.8124], ["H", "4e", 0.4951, 0.0806, 0.3701], ["N", "4e", 0.335, 0.6722, 0.7093], ["N", "4e", 0.4131, 0.0183, 0.0774], ["N", "4e", 0.4775, 0.158, 0.8817], ["Cl", "4e", 0.1842, 0.1941, 0.4515]], "relaxed_in": "r²SCAN+rVV10", "starting_structure": "a measured one from the Crystallography Open Database"}, "ground_state": {"method": "r²SCAN+rVV10", "program": "dft", "energy_above_hull_meV_per_atom": 318, "magnetic_order": "none"}, "notes_on_the_results": {"notes": ["Among the atoms of Cl, Vzz lies along 2 different directions.", "By Löwdin's projections, Cl's p orbital along the axis of Vzz holds 1.28 electrons, and the two across it 1.93 each on average. These counts move charge from anions to cations, so they compare only between sites with like neighbours, and to about 0.03 electron. In our tests such counts followed large changes of a gradient, but not always those of about 10%.", "Where the asymmetry is near 1, Vzz's sign and axis say little.", "The remaining notes are on the crystal's structure and ground state.", "Its volume ends 7% smaller than in the measured structure from which it began. The calculation leaves out thermal and zero-point expansion.", "Another structure of this formula, in space group P2_1/c too, made of separate C₅H₆N₃Cl molecules whose atoms are bonded differently, lies 101 meV per atom below the crystal."]}, "run_times": {"this_property": ["r²SCAN+rVV10 single point with electric field gradients (60 atoms, 72 k-points): 34 s on 16 vCPUs (Intel Xeon).", "r²SCAN+rVV10 single point (60 atoms, 72 k-points): 42 s on 16 vCPUs (Intel Xeon).", "Together these used 20 vCPU-minutes."]}}